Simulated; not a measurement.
{"formula": "Sc5Sb3S", "space_group": "P6_3/mcm", "property": "phonon-limited electrical resistivity", "method": {"name": "An attempt at harmonic phonons and their coupling to the electrons by linear response in r²SCAN, without spin–orbit coupling, and then at the Boltzmann equation, whose result our own script scales to the converged plasma energy", "program": "dft", "known_error": "In our tests it gave 0.35 to 1.6 times the measured resistivities of 37 compounds, and typically 0.85 times."}, "notes": ["The DFT code relaxed the crystal again in r²SCAN, where its volume is the same. Linear response gave its harmonic phonons and their coupling to the electrons, on a mesh that stands for a supercell 12 Å wide. The electrons' smearing of 0.4 eV, with which the phonons were calculated, can hide a weak charge-density wave. For the sums over the Fermi surface, the phonons and their coupling were interpolated onto a much denser mesh.", "Spin fluctuations are left out, and if they are strong here they would add to the resistivity."], "caution": "Some of these results are doubtful; see the notes after them.", "values": {"resistivity_300K_microohm_cm": null}, "structure": {"cell": {"a": 8.469, "c": 6.169}, "sites": [["Sc", "4d", "1/3", "2/3", 0], ["Sc", "6g", 0.2489, 0, 0.25], ["Sb", "6g", 0.6017, 0, 0.25], ["S", "2b", 0, 0, 0]], "relaxed_in": "r²SCAN", "starting_structure": "a calculated one from the Open Quantum Materials Database"}, "ground_state": {"method": "r²SCAN", "program": "dft", "energy_above_hull_meV_per_atom": 4, "magnetic_order": "antiferromagnetic"}, "notes_on_the_results": {"notes": ["No value is given. The ground state has moments, which a run in PBEsol didn't keep, and this calculation is of the crystal without them.", "The run's numbers follow all the same. They may be far off.", "By the Boltzmann equation, phonons give a perfect crystal 90.9 μΩ cm at 300 K, as the inverse of its mean conductivity. It is 138 in the plane of a and b, and 53.9 along c.", "Carriers, in r²SCAN: a plasma energy of 2.03 eV, 0.56 states per eV per atom at the Fermi level, and a root mean square speed of 0.25 × 10⁶ m/s. The plasma energy is a root mean square over directions. It is 1.58 in the plane of a and b, and 2.72 along c. The density of states is averaged over much less than 0.1 eV, and a mean over that range differs from it.", "Scattering: λ = 0.29, and λ_tr = 0.30 with each collision counted by how much it turns the current. Half of λ_tr comes from phonons under 15.6 meV. The lifetime, by Drude's formula, is 13.0 fs.", "In μΩ cm, the resistivity is 1207 λ_tr over the square of the plasma energy in eV, times 0.96 for how fully 300 K excites the phonons, and times 1.07 for the rest: the current favours the states that scatter least, and the bands change within kT of the Fermi level. With only the temperature and the phonons' excitation changed, as in Ziman's formula, it rises by 0.363% per K at 300 K, and falls to 14.2 μΩ cm at 77 K, where that formula errs high. Half of the resistivity at 77 K comes from phonons under 13.5 meV.", "The mean free path, weighted by the current, is 3.61 nm. A square wire 8 nm wide along c, the best of three directions at right angles, would have 71.9 μΩ cm, if its walls scatter every electron diffusely. Wires in other directions may differ: in our two tests on cubic metals, they gave up to 7% more in NiAl, and about twice as much in ReO₃.", "By Drude's formula, the resistivity is scaled from the plasma energy on the Fermi surface's mesh to the converged one. The mean free path isn't scaled, and its change with the mesh isn't given. With an eighth of the points on the mesh for the Fermi surface, the resistivity comes out within 1%, and the wire's differs by under 1%. The density of states on the mesh for the Fermi surface is 6% below the converged one, so λ is probably about as much too low. The figure that is given for the states at the Fermi level is the converged one, and not the mesh's. The phonons' own mesh wasn't refined.", "The remaining notes are on the crystal's structure and ground state.", "DFT often gives a metal weak moments that the real one lacks, so this one's may not be real."]}, "run_times": {"this_property": ["r²SCAN single point, 2 runs (18 atoms): 10 s (36 k-points) and 23 s (288 k-points) on 4 vCPUs (Intel Xeon).", "r²SCAN relaxation (18 atoms, 150 k-points, 4 steps): 10 s on 16 vCPUs (AMD EPYC).", "r²SCAN DFPT electron–phonon coupling with its ground state, Boltzmann resistivity and Eliashberg equations (18 atoms, 6×6×6 k-mesh, 2×2×2 q-mesh, 14×14×14 fine k- and q-mesh): 19 min on 60 vCPUs (Intel Xeon).", "Together these used 19 vCPU-hours."]}}